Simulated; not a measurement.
{"formula": "UOI", "space_group": "C2/m", "property": "refractive index and optical absorption", "method": {"name": "r²SCAN+rVV10 by independent particles, moved to HSE06's gap, without excitons, local fields, phonons or spin–orbit coupling", "program": "dft", "known_error": "We have no test on magnets, and in our tests on 54 other crystals with direct gaps over 1.2 eV, it missed the refractive index measured below the gap by 3% on average."}, "notes": ["Spin–orbit coupling, which is left out, splits a partly filled f shell, and may change the gap and this spectrum markedly.", "The onsets share the error of HSE06's gap. We have no test on such magnets, and in our tests on four magnetic dioxides of actinides HSE06 missed the measured gap by 0.3 eV on average.", "The remaining notes are on the crystal's structure and ground state.", "A partly filled 5f shell has several states in r²SCAN, and a calculation can end in one that is up to 0.1 eV per atom above the lowest, with another gap and another ranking of the magnetic orders.", "The ground state's moments on uranium are the spins alone, without the orbital moments that spin–orbit coupling brings. The real moments on uranium, and their order, may be quite different, or they may vanish.", "r²SCAN puts the filled 5f levels of uranium too high and the empty ones too low, so the real gap may be much wider than r²SCAN's, as it was by 1.5 to 2 eV in our tests of three dioxides.", "With spin–orbit coupling a gap in r²SCAN+rVV10 is usually too narrow, so it needn't be nearer the real one than the gap without.", "r²SCAN+rVV10 can choose the wrong magnetic order, or give one to a crystal that really has none."], "caution": "The crystal's structure or ground state is in some doubt; see the notes after the results.", "values": {"refractive_index_at_long_wavelengths": 2.35, "electronic_permittivity": 5.51, "refractive_index_at_589_nm": 2.89, "refractive_index_at_589_nm_by_polarisation": {"at 18° from a": 2.6, "at 23° from c": 2.89, "along b": 3.2}, "birefringence_at_long_wavelengths": 0.132, "birefringence_at_589_nm": 0.606, "abbe_number": null, "onset_of_direct_absorption_at_1_per_μm_eV": 2.03, "onset_above_band_gap_eV": 0.0, "onset_of_direct_absorption_at_10_per_μm_eV": 2.34, "direct_absorption_at_589_nm_per_μm": 6.6, "efficiency_of_an_ideal_solar_cell_0.5_μm_thick_by_direct_absorption_percent": 22.1}, "structure": {"cell": {"a": 20.495, "b": 4.112, "c": 7.956, "beta": 95.11}, "sites": [["U", "4i", 0.1914, 0, 0.114], ["U", "4i", 0.1909, 0, 0.6116], ["O", "4i", 0.251, 0, 0.8774], ["O", "4i", 0.2556, 0, 0.3727], ["I", "4i", 0.0711, 0, 0.8335], ["I", "4i", 0.3989, 0, 0.6613]], "relaxed_in": "r²SCAN+rVV10", "starting_structure": "a calculated one from the Open Quantum Materials Database"}, "ground_state": {"method": "r²SCAN+rVV10", "program": "dft", "energy_above_hull_meV_per_atom": 77, "magnetic_order": "antiferromagnetic"}, "notes_on_the_results": {"notes": ["Every transition is moved up by 1.18 eV, which makes the least direct gap 2.03 eV, as in HSE06. That is also its band gap.", "The transition across r²SCAN+rVV10's least direct gap is weak: its Kane energy 2|p|²/m is 0.04 eV, as a mean over polarisations. That is summed over the 2 transitions within about 0.03 eV of the lowest. No transition at that point up to 3.0 eV higher has a mean Kane energy of 1 eV.", "Some polarisation reaches 1 per μm at 2.03 eV, and at 2.28 eV all of them do, a spread of 0.25 eV. The first polarisation lies along b and the last at 13° from c, 90° apart.", "Up to 9 eV, the mean ε₂, smoothed by 0.1 eV, has a peak of 4.7 at 2.5 eV.", "Light of 589 nm lies above the direct gap, so the index there is the real part of a complex one, which we haven't tested and which can change fast with the wavelength. The mean index doesn't rise from 656 nm to 486, where it is 2.67 and 2.49, so it has no Abbe number.", "Sunlight (AM1.5G) offers 14.0 mA/cm² above the band gap of 2.03 eV, of which a film 500 nm thick on a mirror, with no reflection at its front, absorbs 13.9. With only the radiative loss of a perfect absorber with that gap, a film's efficiency would be 22.1%. That is as uncertain as the absorption near the edge.", "The shift exceeds the gap that it corrects, so the strength of the absorption near the edge is uncertain. Where that absorption is strong, the index is uncertain too, even at long wavelengths. In a magnet one shift for all transitions is crude, and those within an ion's own shell, which colour many such crystals, are missing. Local fields would lower the index and the absorption most for light polarised perpendicular to its layers. In our tests on four layered semiconductors, that index less the one within the layers was 0.2 to 0.6 too high, so a large birefringence may be half the real one, and a small one many times too small or of the wrong sign. With uranium, spin–orbit coupling could lower the edge by anything from almost nothing to about 1.2 eV, and no value from this spectrum is corrected for that. If p, d or f levels of uranium and I form a band edge, spin–orbit coupling mixes them, which can brighten a weak or forbidden transition, though not one that parity forbids, and can shrink the spread between polarisations. r²SCAN+rVV10 misplaces the f levels of uranium, so the transitions from or to them are unreliable.", "The remaining notes are on the crystal's structure and ground state.", "The crystal lies 77 meV per atom above another structure of this formula, one built by analogy with a form of NpOI, in space group P4/nmm.", "The ground state's band edges weren't searched for again with spin–orbit coupling, so its gap with that may be too wide."]}, "run_times": {"this_property": ["HSE06 single point with band energies, 2 runs (24 atoms, 12 k-points, bands at 6 k-points, spin-polarised): 20 to 23 min each on 32 vCPUs.", "PBEsol+U single point, with its SCF unconverged (24 atoms, 5 k-points, spin-polarised): 9.8 min on 4 vCPUs (Intel Xeon).", "PBEsol+U single point, 2 runs (24 atoms, 5 k-points, spin-polarised): 64 s to 14 min each on 4 vCPUs (Intel Xeon).", "PBEsol+U search for the lowest filling of the orbitals (24 atoms, 5 k-points, spin-polarised, light settings): 19 min on 4 vCPUs (Intel Xeon).", "r²SCAN+rVV10 single point with independent-particle optics, 2 runs (24 atoms, 81 k-points, spin-polarised): 4.3 min (1 k-point for the optics, 133 empty bands) and 1.8 h (215 empty bands, k·p interpolation between the k-points) on 16 vCPUs.", "Together these used 56 vCPU-hours."]}}